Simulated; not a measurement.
{"subject": "A step of wet etching: the Ge–O bond of Ge(OH)₃–OGe(OH)₃, attacked in water by HF₂⁻, with 4 further water molecules", "context": "The cluster is a free molecule that stands for one site of GeO₂, with no lattice to hold it. The etchant is met in buffered and dilute HF. Clusters and etchants are crossed systematically, so this needn't be a workable etch, and one step's rate isn't a film's etch rate.", "cluster_smiles": "[OH][Ge]([OH])([OH])[O:2][Ge:1]([OH])([OH])[OH]", "etchant_smiles": "[F-:3].F", "numbered_atoms": "1 is the centre, 2 leaves it, and 3 or an atom like it attacks. Protons on N, O, S and halogens are free to move, so the names are of the starting forms.", "total_charge": -1, "method": {"search": "A learned potential (OrbMol-v2), with a correction for the solvent that we fitted to DFT, searched at random for the complexes, intermediates and saddles, with protons passing directly or by way of the other molecules. It kept only paths on which the named etchant breaks the named bond, though a water may bind the centre too, and which leave the cluster's other bonds whole. So an attack by another of the molecules, on another bond or on a capping group may be faster. Most of that search ran on a quicker network that we taught to copy the potential, which then refined the lowest. All structures are closed shells, so no path by way of radicals, or of the solid's own electrons and holes, was searched.", "structures_and_vibrations": "B3LYP-D4 in PySCF, in a C-PCM continuum of water with SMD's radii (but at least 2 Å for metals), then converged the lowest candidates, followed each saddle downhill to both its ends by relaxations in short steps, and gave the vibrations, by differences of its forces. Its basis is def2-SVP on H to F, and def2-TZVP on heavier atoms without the main groups' f functions, with diffuse functions on N, chalcogens and halogens. Every structure, vibration and energy here is from DFT or beyond. ", "energies": "Final energies are single points by PySCF, in the def2-TZVPD basis with density fitting, in SMD's continuum of water at 25 °C, with SMD18's radii for Br and I and at least 2 Å for each metal. Elements past Kr have def2's scalar-relativistic core potentials, and there is no other relativity, no spin–orbit coupling and no counterpoise correction. The second continuum is C-PCM, with 1.2 times the van der Waals radii (1.32 Å for H, and at least 2.4 Å for metals) and no surface tensions. The values in a vacuum are on the same structures. There most ions with two or more negative charges don't bind their last electrons, which only the basis holds in. CCSD(T) is a composite estimate of its basis limit in a vacuum, with ωB97M-V's solvation energy added: Hartree–Fock in quadruple zeta, MP2's correlation extrapolated from triple and quadruple zeta (both by PySCF), and Psi4's DLPNO-CCSD(T) less its local MP2 in triple zeta, with its normal cut-offs, but for a tight one on pairs and looser ones on triples. The bases are jun-cc-pV(n+d)Z for H, B to F and Al to Cl, cc-pwCVnZ for the d block, and aug-cc-pwCVnZ less its highest diffuse shell for the heavier p block, with core potentials from Cu on. The d block's outer cores and the heavier p block's d shells are correlated, and other cores are frozen. On 14 small reactions of ours, the local approximation was 0.014 eV (0.6% of their mean size) from canonical CCSD(T) on average, and at most 0.04 eV (3%), and bound every complex a little too weakly.", "charges_and_bond_orders": "Charges, Wiberg's bond orders (both in intrinsic atomic orbitals) and frontier levels are ωB97M-V's in SMD. Atoms are numbered by their lines in that point's own structure, and angles are in degrees.", "free_energies": "A free energy adds to each method's energy the zero-point and thermal terms of a rigid rotor and harmonic oscillator, with Grimme's free-rotor entropy for soft modes, at 1 mol/L. Each state is the lowest arrangement that was found for it, with no symmetry number or entropy of conformers, so values are for one bond. Changes of conformer and of hydrogen bonds, the moves of protons away from an intermediate's centre or within the reactants' and products' complexes, and a metal's uptake of water are all taken to be fast.", "barriers_and_rates": "The barrier is the largest rise in free energy along the path, from the separate reactants, their complex, or any intermediate that is reached before that rise's top. B3LYP-D4, with estimated thermal terms, judges which minima off the path are so reached. But where such a minimum seemed deep enough to raise the barrier, and its way in lay within about 30 kJ/mol of that top, ωB97M-V at 25 °C settles it for all methods. Every method's barrier is along the path that is lowest by ωB97M-V, which needn't be its own lowest. Rates are Eyring's, with no tunnelling or recrossing. The continuum is that of pure water at 25 °C at every temperature, which is a rough stand-in for a hot or concentrated bath, and its own entropy is counted in the energy. Bringing molecules together costs a gas's entropy here, so a barrier from the separate reactants probably grows too fast with temperature, by roughly 15 kJ/mol in 100 K, and these rates give no reliable activation energy."}, "known_errors": "These calculations missed their check against measurements, in every method. On 31 measured rates of molecules in water, ωB97M-V's barriers are 13 kJ/mol (17%) off on average, which is over a hundredfold in rate. It orders 49 of 53 clearly different pairs of molecules' rates rightly, but its differences are about as far off as the measured ones are large. Against 19 etch rates of Si, Ge and their compounds, each taken as one site's barrier, it's 27 kJ/mol (30%) off, and orders only 16 of 21 clear pairs rightly, so it doesn't predict selectivities. Its 22 activation energies are 30 kJ/mol (51%) too low on average. No molecule tested an oxidation, fluoride's attack on Si, or any bond of Si or Ge but Si–O, and nothing tested HfO₂, ZrO₂, a low-k film or any III–V compound but AlN. In our own tests, three new searches in place of the one, with an earlier and less thorough way of following them up, moved 102 barriers by 4 kJ/mol (6%) on average, 13 of them by over 10, and by at most 26. Converging and vibrating the structures again in a triple-zeta basis on every atom moved 21 smaller cases' barriers by 1.2 kJ/mol (1.4%) on average, and by at most 4. The forces leave out the grid's response. Adding it, on a finer grid, moved 34 structures' free energies by 0.3 kJ/mol on average (0.4% of a typical barrier), and by at most 3.", "separate_reactants": {"about": "The zero of every level is the cluster alone at 1 mol/L, and the etchant together with its waters at 1 mol/L, each in the continuum. The etchant's waters are arranged as in a further search, for forms with fewer hydrogen bonds, whose softer vibrations lower the free energy. ", "cluster": {"centre": "Ge6", "centre's_charge": 1.8, "centre's_neighbours": [{"atoms": "Ge6–O5", "group": "O(Ge), which leaves", "length_ang": 1.78, "bond_order": 0.73, "charge": -0.94, "hydrogen_bonds_accepted": 0}, {"atoms": "Ge6–O7", "group": "OH", "length_ang": 1.769, "bond_order": 0.79, "charge": -0.87, "hydrogen_bonds_accepted": 0, "angle_from_the_leaving_atom": 110}, {"atoms": "Ge6–O8", "group": "OH", "length_ang": 1.774, "bond_order": 0.78, "charge": -0.88, "hydrogen_bonds_accepted": 0, "angle_from_the_leaving_atom": 110}, {"atoms": "Ge6–O9", "group": "OH", "length_ang": 1.768, "bond_order": 0.79, "charge": -0.87, "hydrogen_bonds_accepted": 0, "angle_from_the_leaving_atom": 111}], "highest_filled_eV": -11.494, "lowest_empty_eV": 0.254}, "etchant_with_its_waters": {"molecules": "HF₂⁻ + 4 H₂O", "highest_filled_eV": -11.241, "imaginary_modes_counted_as_real_per_cm": ["29i", "7i"]}}, "mechanism": "associative: the centre takes a new group, and the bond breaks afterwards", "lowest_path_found": [{"point": "the reactants' complex", "molecules": "Ge₂H₆O₇ + 2 F⁻ + H₃O⁺ + 3 H₂O", "free_energy_at_25_C_kJ_per_mol": {"PBE0-D3(BJ)": 2.3, "r²SCAN-D4": -7.3, "LC-ωPBE-D3(BJ)": 16.7}, "energy_without_thermal_terms_by_ωB97M-V_kJ_per_mol": -82.9, "centre": "Ge6", "centre's_charge": 1.77, "centre's_neighbours": [{"atoms": "Ge6–O5", "group": "O(Ge), which leaves", "length_ang": 1.794, "bond_order": 0.69, "charge": -0.93, "hydrogen_bonds_accepted": 1}, {"atoms": "Ge6–O7", "group": "OH", "length_ang": 1.77, "bond_order": 0.79, "charge": -0.86, "hydrogen_bonds_accepted": 0, "angle_from_the_leaving_atom": 110}, {"atoms": "Ge6–O8", "group": "OH", "length_ang": 1.767, "bond_order": 0.8, "charge": -0.89, "hydrogen_bonds_accepted": 0, "angle_from_the_leaving_atom": 110}, {"atoms": "Ge6–O9", "group": "OH", "length_ang": 1.764, "bond_order": 0.81, "charge": -0.9, "hydrogen_bonds_accepted": 0, "angle_from_the_leaving_atom": 108}]}, {"point": "saddle 1", "what": "Between the two ends of its descents, Ge6–F11 forms.", "unstable_mode_per_cm": "101i", "that_mode_mostly_changes": ["Ge6–F11"], "free_energy_at_25_C_kJ_per_mol": {"PBE0-D3(BJ)": 26.0, "r²SCAN-D4": 11.1, "LC-ωPBE-D3(BJ)": 36.0, "ωB97M-V in C-PCM": 22.9}, "energy_without_thermal_terms_by_ωB97M-V_kJ_per_mol": -65.7, "centre": "Ge6", "centre's_charge": 1.76, "centre's_neighbours": [{"atoms": "Ge6–O5", "group": "O(Ge), which leaves", "length_ang": 1.784, "bond_order": 0.71, "charge": -0.93, "hydrogen_bonds_accepted": 1}, {"atoms": "Ge6–O7", "group": "OH", "length_ang": 1.775, "bond_order": 0.78, "charge": -0.86, "hydrogen_bonds_accepted": 0, "angle_from_the_leaving_atom": 111}, {"atoms": "Ge6–O8", "group": "OH", "length_ang": 1.8, "bond_order": 0.71, "charge": -0.85, "hydrogen_bonds_accepted": 1, "angle_from_the_leaving_atom": 105}, {"atoms": "Ge6–O9", "group": "OH", "length_ang": 1.773, "bond_order": 0.78, "charge": -0.87, "hydrogen_bonds_accepted": 0, "angle_from_the_leaving_atom": 115}, {"atoms": "Ge6–F11", "group": "F", "length_ang": 2.503, "bond_order": 0.13, "charge": -0.67, "hydrogen_bonds_accepted": 1, "angle_from_the_leaving_atom": 85}]}, {"point": "intermediate 1", "what": "an adduct", "molecules": "Ge₂H₆O₇F⁻ + F⁻ + H₃O⁺ + 3 H₂O", "free_energy_at_25_C_kJ_per_mol": {"PBE0-D3(BJ)": 7.2, "r²SCAN-D4": -9.2, "LC-ωPBE-D3(BJ)": 16.6, "ωB97M-V in C-PCM": -2.4}, "energy_without_thermal_terms_by_ωB97M-V_kJ_per_mol": -90.1, "centre": "Ge6", "centre's_charge": 1.75, "centre's_neighbours": [{"atoms": "Ge6–O5", "group": "O(Ge), which leaves", "length_ang": 1.901, "bond_order": 0.53, "charge": -0.93, "hydrogen_bonds_accepted": 1}, {"atoms": "Ge6–O7", "group": "OH", "length_ang": 1.818, "bond_order": 0.68, "charge": -0.85, "hydrogen_bonds_accepted": 1, "angle_from_the_leaving_atom": 89}, {"atoms": "Ge6–O8", "group": "OH", "length_ang": 1.815, "bond_order": 0.69, "charge": -0.86, "hydrogen_bonds_accepted": 1, "angle_from_the_leaving_atom": 90}, {"atoms": "Ge6–O9", "group": "OH", "length_ang": 1.789, "bond_order": 0.75, "charge": -0.9, "hydrogen_bonds_accepted": 0, "angle_from_the_leaving_atom": 95}, {"atoms": "Ge6–F10", "group": "F", "length_ang": 1.879, "bond_order": 0.47, "charge": -0.66, "hydrogen_bonds_accepted": 0, "angle_from_the_leaving_atom": 176}]}, {"point": "saddle 2", "what": "Between the two ends of its descents, H29 moves from O15 to O5.", "unstable_mode_per_cm": "388i", "that_mode_mostly_changes": ["O15–H29", "O5–H29"], "free_energy_at_25_C_kJ_per_mol": {"PBE0-D3(BJ)": 9.7, "r²SCAN-D4": -8.0, "LC-ωPBE-D3(BJ)": 18.7, "ωB97M-V in C-PCM": -2.3}, "energy_without_thermal_terms_by_ωB97M-V_kJ_per_mol": -80.5, "note": "By ωB97M-V, with the thermal terms, it lies under a neighbouring minimum, and so is no barrier from that side.", "centre": "Ge6", "centre's_charge": 1.76, "centre's_neighbours": [{"atoms": "Ge6–O5", "group": "OH(Ge), which leaves", "length_ang": 1.97, "bond_order": 0.43, "charge": -0.84, "hydrogen_bonds_accepted": 0}, {"atoms": "Ge6–O7", "group": "OH", "length_ang": 1.795, "bond_order": 0.74, "charge": -0.88, "hydrogen_bonds_accepted": 0, "angle_from_the_leaving_atom": 87}, {"atoms": "Ge6–O8", "group": "OH", "length_ang": 1.802, "bond_order": 0.71, "charge": -0.85, "hydrogen_bonds_accepted": 1, "angle_from_the_leaving_atom": 87}, {"atoms": "Ge6–O9", "group": "OH", "length_ang": 1.793, "bond_order": 0.73, "charge": -0.87, "hydrogen_bonds_accepted": 1, "angle_from_the_leaving_atom": 92}, {"atoms": "Ge6–F10", "group": "F", "length_ang": 1.853, "bond_order": 0.5, "charge": -0.64, "hydrogen_bonds_accepted": 0, "angle_from_the_leaving_atom": 177}], "other_changing_bonds": [{"atoms": "O5–H29", "length_ang": 1.149, "bond_order": 0.48}, {"atoms": "O15–H29", "length_ang": 1.281, "bond_order": 0.36}]}, {"point": "intermediate 2", "what": "an adduct", "molecules": "Ge₂H₇O₇F + F⁻ + 4 H₂O", "free_energy_at_25_C_kJ_per_mol": {"PBE0-D3(BJ)": 11.8, "r²SCAN-D4": -4.0, "LC-ωPBE-D3(BJ)": 21.1, "ωB97M-V in C-PCM": -2.1}, "energy_without_thermal_terms_by_ωB97M-V_kJ_per_mol": -81.9, "centre": "Ge6", "centre's_charge": 1.77, "centre's_neighbours": [{"atoms": "Ge6–O5", "group": "OH(Ge), which leaves", "length_ang": 1.995, "bond_order": 0.41, "charge": -0.82, "hydrogen_bonds_accepted": 0}, {"atoms": "Ge6–O7", "group": "OH", "length_ang": 1.805, "bond_order": 0.7, "charge": -0.85, "hydrogen_bonds_accepted": 1, "angle_from_the_leaving_atom": 87}, {"atoms": "Ge6–O8", "group": "OH", "length_ang": 1.802, "bond_order": 0.71, "charge": -0.85, "hydrogen_bonds_accepted": 1, "angle_from_the_leaving_atom": 86}, {"atoms": "Ge6–O9", "group": "OH", "length_ang": 1.775, "bond_order": 0.78, "charge": -0.89, "hydrogen_bonds_accepted": 0, "angle_from_the_leaving_atom": 93}, {"atoms": "Ge6–F10", "group": "F", "length_ang": 1.847, "bond_order": 0.5, "charge": -0.64, "hydrogen_bonds_accepted": 0, "angle_from_the_leaving_atom": 175}]}, {"point": "saddle 3", "what": "Between the two ends of its descents, Ge6–O5 breaks.", "unstable_mode_per_cm": "53i", "that_mode_mostly_changes": ["O5–Ge6"], "free_energy_at_25_C_kJ_per_mol": {"PBE0-D3(BJ)": 22.8, "r²SCAN-D4": 10.6, "LC-ωPBE-D3(BJ)": 32.8, "ωB97M-V in C-PCM": 14.9}, "energy_without_thermal_terms_by_ωB97M-V_kJ_per_mol": -71.8, "centre": "Ge6", "centre's_charge": 1.81, "centre's_neighbours": [{"atoms": "Ge6–O5", "group": "OH(Ge), which leaves", "length_ang": 2.564, "bond_order": 0.13, "charge": -0.85, "hydrogen_bonds_accepted": 0}, {"atoms": "Ge6–O7", "group": "OH", "length_ang": 1.767, "bond_order": 0.8, "charge": -0.86, "hydrogen_bonds_accepted": 0, "angle_from_the_leaving_atom": 75}, {"atoms": "Ge6–O8", "group": "OH", "length_ang": 1.755, "bond_order": 0.82, "charge": -0.88, "hydrogen_bonds_accepted": 0, "angle_from_the_leaving_atom": 84}, {"atoms": "Ge6–O9", "group": "OH", "length_ang": 1.784, "bond_order": 0.73, "charge": -0.83, "hydrogen_bonds_accepted": 1, "angle_from_the_leaving_atom": 83}, {"atoms": "Ge6–F10", "group": "F", "length_ang": 1.784, "bond_order": 0.58, "charge": -0.6, "hydrogen_bonds_accepted": 0, "angle_from_the_leaving_atom": 171}]}, {"point": "the products' complex", "molecules": "GeH₃O₃F₂⁻ + GeH₄O₄ + 4 H₂O", "free_energy_at_25_C_kJ_per_mol": {"PBE0-D3(BJ)": -13.6, "r²SCAN-D4": -30.2, "LC-ωPBE-D3(BJ)": -5.0, "ωB97M-V in C-PCM": -28.1}, "energy_without_thermal_terms_by_ωB97M-V_kJ_per_mol": -116.5, "centre": "Ge6", "centre's_charge": 1.79, "centre's_neighbours": [{"atoms": "Ge6–O5", "group": "OH(Ge), which leaves", "length_ang": 4.125, "bond_order": 0, "charge": -0.89, "hydrogen_bonds_accepted": 0}, {"atoms": "Ge6–O7", "group": "OH", "length_ang": 1.798, "bond_order": 0.74, "charge": -0.89, "hydrogen_bonds_accepted": 0}, {"atoms": "Ge6–O8", "group": "OH", "length_ang": 1.795, "bond_order": 0.72, "charge": -0.86, "hydrogen_bonds_accepted": 1}, {"atoms": "Ge6–O9", "group": "OH", "length_ang": 1.798, "bond_order": 0.71, "charge": -0.85, "hydrogen_bonds_accepted": 1}, {"atoms": "Ge6–F10", "group": "F", "length_ang": 1.898, "bond_order": 0.43, "charge": -0.62, "hydrogen_bonds_accepted": 1}, {"atoms": "Ge6–F11", "group": "F", "length_ang": 1.843, "bond_order": 0.5, "charge": -0.65, "hydrogen_bonds_accepted": 0}]}], "barrier": {"at_25_C_kJ_per_mol": {"ωB97M-V": 31.2, "PBE0-D3(BJ)": 26.0, "r²SCAN-D4": 19.8, "LC-ωPBE-D3(BJ)": 36.0, "ωB97M-V in C-PCM": 22.9}, "range_over_the_methods_kJ_per_mol": 16.2, "that_range_as_percent_of_ωB97M-V's_barrier": 52, "by_ωB97M-V_it_runs": "from the separate reactants to saddle 1", "its_parts_by_ωB97M-V_kJ_per_mol": {"energy_in_a_vacuum": -137.1, "the_continuum": 71.4, "zero_point_energy": 20.9, "thermal_enthalpy": -12.9, "minus_T_times_entropy": 88.9}, "the_same_rise_by_the_structures'_B3LYP-D4_kJ_per_mol": 12.8}, "rates": [{"celsius": 25, "barrier_by_ωB97M-V_kJ_per_mol": 31.2, "log10_of_the_rate_per_second_with_1_mol_per_L_of_etchant": {"ωB97M-V": 7.3, "PBE0-D3(BJ)": 8.2, "r²SCAN-D4": 9.3, "LC-ωPBE-D3(BJ)": 6.5, "ωB97M-V in C-PCM": 8.8}, "log10_of_the_dilute_rate_constant_from_the_separate_reactants_by_ωB97M-V_L_per_mol_s": 7.3}, {"celsius": 80, "barrier_by_ωB97M-V_kJ_per_mol": 46.7, "log10_of_the_rate_per_second_with_1_mol_per_L_of_etchant": {"ωB97M-V": 6.0, "PBE0-D3(BJ)": 6.7, "r²SCAN-D4": 8.9, "LC-ωPBE-D3(BJ)": 5.2, "ωB97M-V in C-PCM": 7.2}}], "other_minima": [{"point": "intermediate 3", "what": "an adduct", "molecules": "Ge₂H₇O₇F + F⁻ + 4 H₂O", "free_energy_at_25_C_kJ_per_mol": {"ωB97M-V": 11.8, "PBE0-D3(BJ)": 11.9, "r²SCAN-D4": -3.6, "LC-ωPBE-D3(BJ)": 21.3, "ωB97M-V in C-PCM": -1.1}, "energy_without_thermal_terms_by_ωB97M-V_kJ_per_mol": -92.2, "centre": "Ge6", "centre's_charge": 1.76, "centre's_neighbours": [{"atoms": "Ge6–O5", "group": "O(Ge), which leaves", "length_ang": 1.791, "bond_order": 0.7, "charge": -0.95, "hydrogen_bonds_accepted": 0}, {"atoms": "Ge6–O7", "group": "OH₂", "length_ang": 1.972, "bond_order": 0.44, "charge": -0.73, "hydrogen_bonds_accepted": 0, "angle_from_the_leaving_atom": 92}, {"atoms": "Ge6–O8", "group": "OH", "length_ang": 1.789, "bond_order": 0.76, "charge": -0.87, "hydrogen_bonds_accepted": 0, "angle_from_the_leaving_atom": 116}, {"atoms": "Ge6–O9", "group": "OH", "length_ang": 1.782, "bond_order": 0.77, "charge": -0.9, "hydrogen_bonds_accepted": 0, "angle_from_the_leaving_atom": 122}, {"atoms": "Ge6–F10", "group": "F", "length_ang": 1.894, "bond_order": 0.45, "charge": -0.61, "hydrogen_bonds_accepted": 1, "angle_from_the_leaving_atom": 91}]}], "net_reaction": {"about": "That bond's reaction with the neutral reagent, between separate molecules in the continuum with no explicit water, each at 1 mol/L but for water, which is pure. Against eight measured equilibria, ωB97M-V's net reactions are 28 kJ/mol (109%) too favourable for the four in which HF replaces a borate's OH, and 6 (47%) off on average for the rest. Against the NBS tables (Wagman et al., J. Phys. Chem. Ref. Data 11, Suppl. 2, 1982), ωB97M-V in SMD hydrates a lone HF 14 kJ/mol (43%) too weakly, and a water 4 kJ/mol (16%) too strongly, which by itself makes the side with HF too high.", "smiles": "F + [OH][Ge]([OH])([OH])[O][Ge]([OH])([OH])[OH] >> [OH][Ge]([OH])([OH])[F] + [OH][Ge]([OH])([OH])[OH]", "free_energy_at_25_C_kJ_per_mol": {"ωB97M-V": -29.3, "PBE0-D3(BJ)": -27.7, "r²SCAN-D4": -31.4, "LC-ωPBE-D3(BJ)": -28.6, "CCSD(T)": -25.0, "ωB97M-V in C-PCM": -22.6}, "energy_without_thermal_terms_by_ωB97M-V_kJ_per_mol": -16.0}, "other_saddles_or_held_points": {"about": "These are the structures' own B3LYP-D4 energies, with no thermal terms, above the reactants' complex. None is on the paths above.", "list": [{"between": ["intermediate 3", "intermediate 1"], "is_a_saddle": true, "energy_kJ_per_mol": 26.3, "changing_bonds_ang": ["O–H 1.21", "O–H 1.21"]}, {"between": ["the reactants' complex", "intermediate 3"], "is_a_saddle": true, "energy_kJ_per_mol": 35.9, "changing_bonds_ang": ["Ge–F 2.60", "O–H 1.40", "F–H 1.02"]}, {"between": ["the products' complex", "intermediate 1"], "is_a_saddle": true, "energy_kJ_per_mol": 45.7, "changing_bonds_ang": ["O–Ge 2.08", "O–H 1.18", "F–H 1.17"]}]}, "starts_in_the_search": 9909, "series": ["Ge–OGe(OH)₃, with OH or F on the centre, in which what changes is the number of F groups on the centre", "Ge(OH)₃ bound to a bridge or a halogen, in which what changes is the group that leaves", "M(OH)₃–OM(OH)₃, in which what changes is the element M", "Ge(OH)₃–OGe(OH)₃ with each etchant"], "structures_ang": {"the separate cluster": ["O -1.713 0.677 0.645", "Ge -0.489 -0.357 1.429", "O 0.066 0.239 2.997", "O -1.063 -1.975 1.843", "O 0.837 -0.387 0.258", "Ge 0.955 0.186 -1.424", "O 2.352 1.255 -1.607", "O -0.570 0.955 -1.904", "O 1.410 -1.136 -2.508", "H -2.595 0.633 1.051", "H 0.411 1.146 2.950", "H -1.401 -2.460 1.071", "H 2.268 2.072 -1.087", "H -1.192 0.974 -1.143", "H 0.725 -1.821 -2.571"], "the reactants' complex": ["O -3.132 1.098 1.126", "Ge -1.967 0.029 0.325", "O -1.663 0.639 -1.311", "O -2.703 -1.569 0.359", "O -0.431 -0.034 1.245", "Ge 0.525 1.300 1.971", "O 0.362 1.283 3.734", "O -0.156 2.857 1.486", "O 2.213 1.052 1.527", "F -0.394 -1.050 -2.776", "F 2.395 1.264 -1.056", "O 1.796 -0.986 -1.714", "O 1.065 -2.219 0.496", "O -1.077 -3.088 -1.169", "O 0.170 2.748 -1.201", "H -2.759 1.979 1.300", "H -1.183 -0.025 -1.896", "H -2.173 -2.206 -0.199", "H 0.686 0.460 4.135", "H -0.068 2.950 0.495", "H 2.336 1.131 0.536", "H 2.056 0.006 -1.449", "H 0.871 -0.984 -2.212", "H 1.631 -1.487 -0.858", "H 1.707 -2.516 1.159", "H 0.560 -1.477 0.907", "H -0.867 -2.402 -1.850", "H -0.305 -3.051 -0.570", "H 1.020 2.244 -1.207", "H -0.515 2.055 -1.334"], "saddle 1": ["O -3.012 0.533 0.464", "Ge -1.650 -0.219 -0.361", "O -1.515 0.636 -1.900", "O -1.946 -1.952 -0.557", "O -0.142 -0.081 0.606", "Ge 0.547 1.311 1.483", "O 2.299 1.125 1.701", "O -0.061 1.162 3.171", "O -0.189 2.873 1.081", "F 0.210 -0.515 -3.477", "F 1.530 1.938 -0.731", "O 2.118 0.040 -2.064", "O 1.776 -1.868 -0.245", "O -0.004 -2.858 -2.221", "O -2.748 0.604 3.149", "H -2.924 0.541 1.457", "H -0.872 0.199 -2.529", "H -1.276 -2.357 -1.176", "H 2.719 1.326 0.845", "H 0.390 0.457 3.664", "H 0.119 3.108 0.187", "H 2.141 -0.714 -1.407", "H 1.847 0.912 -1.485", "H 1.321 -0.179 -2.709", "H 2.451 -2.105 0.408", "H 1.108 -1.318 0.228", "H 0.063 -2.041 -2.776", "H 0.717 -2.750 -1.569", "H -1.791 0.832 3.240", "H -3.225 1.361 3.522"], "intermediate 1": ["O 1.568 1.084 -1.932", "Ge 1.898 0.902 -0.194", "O 1.760 2.442 0.663", "O 3.587 0.395 0.027", "O 0.788 -0.286 0.517", "Ge 0.728 -2.152 0.160", "O 0.085 -2.420 1.839", "O 2.516 -2.140 -0.156", "O -0.446 -2.028 -1.185", "F 0.744 -4.016 -0.081", "F -2.239 1.997 -0.370", "O -2.447 -1.471 2.189", "O -0.365 3.850 -0.251", "O -1.080 0.505 -2.163", "O -1.326 0.761 1.490", "H 0.608 0.914 -2.114", "H 0.988 2.977 0.330", "H 3.578 -0.586 -0.025", "H 0.059 -3.376 2.006", "H 2.819 -3.023 -0.417", "H -0.653 -1.099 -1.436", "H -3.027 -1.857 1.514", "H -1.573 -1.926 2.073", "H -1.777 1.293 0.691", "H -1.101 3.191 -0.344", "H -0.183 4.155 -1.153", "H -1.565 0.506 -3.002", "H -1.588 1.093 -1.541", "H -0.459 0.350 1.115", "H -1.897 -0.035 1.748"], "saddle 2": ["O 1.291 1.069 -2.010", "Ge 1.884 0.993 -0.343", "O 1.833 2.543 0.487", "O 3.579 0.485 -0.299", "O 0.897 -0.209 0.564", "Ge 0.845 -2.163 0.319", "O 0.828 -2.277 2.111", "O 2.386 -1.997 -0.600", "O -0.728 -2.086 -0.537", "F 0.877 -4.008 0.148", "F -2.133 2.031 -0.131", "O -2.566 -1.695 1.523", "O -0.373 3.919 -0.144", "O -1.289 0.289 -1.809", "O -1.101 0.603 1.683", "H 0.334 0.798 -2.046", "H 1.021 3.075 0.242", "H 3.576 -0.488 -0.422", "H 0.766 -3.209 2.375", "H 2.695 -2.862 -0.914", "H -0.900 -1.206 -0.958", "H -2.031 -1.958 0.737", "H -3.461 -1.543 1.184", "H -1.546 1.209 1.005", "H -1.085 3.217 -0.178", "H -0.313 4.267 -1.046", "H -1.875 0.221 -2.577", "H -1.689 0.982 -1.202", "H -0.034 0.193 1.105", "H -1.689 -0.195 1.733"], "intermediate 2": ["O 1.563 0.959 -2.016", "Ge 1.905 0.899 -0.283", "O 1.763 2.447 0.534", "O 3.545 0.319 0.020", "O 0.747 -0.278 0.473", "Ge 0.614 -2.240 0.134", "O 0.079 -2.393 1.851", "O 2.369 -2.147 -0.263", "O -0.625 -2.044 -1.122", "F 0.608 -4.074 -0.084", "F -2.180 2.084 -0.586", "O -2.511 -1.470 2.207", "O -0.311 3.857 -0.383", "O -1.071 0.447 -2.189", "O -1.250 0.831 1.447", "H 0.592 0.803 -2.180", "H 0.996 2.989 0.183", "H 3.505 -0.661 -0.052", "H 0.045 -3.335 2.086", "H 2.700 -3.010 -0.558", "H -0.771 -1.112 -1.418", "H -2.747 -1.513 3.146", "H -1.615 -1.879 2.147", "H -1.693 1.310 0.685", "H -1.058 3.201 -0.498", "H -0.125 4.192 -1.273", "H -1.544 0.425 -3.034", "H -1.558 1.104 -1.601", "H -0.122 0.189 0.898", "H -1.851 0.100 1.728"], "saddle 3": ["O -2.534 -0.564 -1.664", "Ge -1.212 0.495 -1.176", "O 0.339 -0.129 -1.793", "O -1.570 2.101 -1.815", "O -1.167 0.449 0.612", "Ge -1.846 -1.532 2.091", "O -2.612 -0.117 2.822", "O -0.114 -1.770 2.244", "O -2.637 -2.097 0.595", "F -2.430 -2.728 3.280", "F 2.210 1.517 -1.086", "O 0.726 3.531 -1.844", "O 1.193 1.450 1.347", "O 1.241 -2.050 -0.059", "O 3.705 -0.585 -0.292", "H -2.684 -1.217 -0.939", "H 1.088 0.508 -1.584", "H -0.750 2.668 -1.858", "H -2.400 0.657 2.269", "H 0.356 -1.843 1.366", "H -2.544 -3.058 0.479", "H 1.159 -2.945 -0.422", "H -0.292 0.804 0.954", "H 0.990 3.797 -2.738", "H 3.239 0.222 -0.609", "H 1.702 0.796 1.850", "H 1.361 2.809 -1.587", "H 0.872 -1.446 -0.751", "H 1.638 1.496 0.459", "H 2.973 -1.218 -0.150"], "the products' complex": ["O 1.316 -3.399 2.013", "Ge 0.973 -1.978 1.011", "O 1.586 -0.526 1.841", "O -0.766 -1.866 0.683", "O 1.889 -2.293 -0.469", "Ge -0.228 0.847 -2.103", "O -0.100 1.154 -3.871", "O 0.781 1.772 -0.942", "O -1.342 -0.421 -1.484", "F 1.112 -0.486 -2.273", "F -1.527 2.150 -1.996", "O 3.203 0.841 -0.016", "O -0.043 1.644 1.633", "O -2.263 0.042 2.072", "O -3.674 0.347 -0.265", "H 1.100 -3.258 2.949", "H 1.641 -1.642 -1.170", "H -0.943 -1.350 -0.157", "H 0.560 0.558 -4.257", "H 1.667 1.366 -0.771", "H -2.202 -0.038 -1.173", "H -3.948 1.270 -0.376", "H 0.946 0.235 1.841", "H 2.773 0.308 0.690", "H 0.192 1.806 0.681", "H 0.240 2.433 2.119", "H -1.572 0.736 1.993", "H 3.668 0.190 -0.564", "H -1.793 -0.752 1.732", "H -3.246 0.310 0.629"], "intermediate 3": ["O 1.105 0.692 2.845", "Ge 0.755 -0.342 1.459", "O -0.959 -0.836 1.566", "O 1.860 -1.715 1.591", "O 1.067 0.498 -0.067", "Ge 0.003 1.250 -1.294", "O -0.155 -0.436 -2.303", "O 0.820 1.893 -2.750", "O -1.770 1.245 -1.118", "F 0.173 2.941 -0.457", "F 1.886 -1.669 -2.642", "O 1.361 -3.187 -0.649", "O -1.228 -2.347 -0.699", "O -0.145 3.035 2.192", "O -2.448 1.546 1.549", "H 0.701 1.588 2.711", "H -1.201 -1.403 0.791", "H 0.044 3.127 1.228", "H -0.699 -1.092 -1.794", "H 1.083 2.814 -2.595", "H -2.045 1.510 -0.206", "H 0.770 -0.942 -2.482", "H 1.698 -4.085 -0.779", "H 1.644 -2.652 -1.453", "H -0.373 -2.847 -0.671", "H -1.920 -2.987 -0.923", "H 0.024 3.902 2.590", "H 1.752 -2.316 0.808", "H -2.036 0.659 1.650", "H -1.766 2.156 1.901"]}, "run_times": ["search by a learned potential (OrbMol-v2) plus a model of solvation (30 atoms): 866 s on 32 vCPUs (AMD EPYC).", "convergence of saddles, with the descents to their ends, by B3LYP-D4 in C-PCM water, in PySCF, 6 runs (30 atoms): 470 to 1,145 s each on 16 vCPUs (AMD EPYC, Intel Xeon).", "relaxation of the lowest candidates by B3LYP-D4 in C-PCM water, in PySCF, 7 runs (30 atoms): 70 to 755 s each on 16 vCPUs (AMD EPYC, Intel Xeon).", "vibrations by B3LYP-D4 in C-PCM water, in PySCF, 8 runs (30 atoms): 791 to 1,661 s each on 32 vCPUs (AMD EPYC, Intel Xeon).", "def2-TZVPD single points in PySCF, in four functionals in SMD water, and in ωB97M-V also in C-PCM and a vacuum, 11 runs (30 atoms): 999 to 1,429 s each on 8 vCPUs (AMD EPYC, Intel Xeon).", "search by a learned potential (OrbMol-v2) plus a model of solvation, 2 runs (15 atoms): 130 to 422 s each on 16 vCPUs (AMD EPYC).", "relaxation of the lowest candidates by B3LYP-D4 in C-PCM water, in PySCF (15 atoms): 366 s on 8 vCPUs (Intel Xeon).", "vibrations by B3LYP-D4 in C-PCM water, in PySCF (15 atoms): 256 s on 16 vCPUs (AMD EPYC).", "relaxation of the lowest candidates by B3LYP-D4 in C-PCM water, in PySCF, 4 runs (2 to 15 atoms): 12 to 178 s each on 4 vCPUs (AMD EPYC, Intel Xeon).", "vibrations by B3LYP-D4 in C-PCM water, in PySCF, 4 runs (2 to 15 atoms): 7 to 337 s each on 4 vCPUs (AMD EPYC).", "search by a learned potential (OrbMol-v2) plus a model of solvation, 3 runs (2 to 9 atoms): 11 to 198 s each on 4 vCPUs (AMD EPYC, Intel Xeon).", "def2-TZVPD single points in PySCF, in four functionals in SMD water, and in ωB97M-V also in C-PCM and a vacuum, 5 runs (2 to 15 atoms): 11 to 336 s each on 4 vCPUs (AMD EPYC)."]}